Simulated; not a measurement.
{"reaction": "SiF3(SH) → SiF3 + SH", "what": "Loss of SH from trifluoro(sulfanyl)silane as a radical, in the gas", "ligands": {"SH": "sulfanyl"}, "about": "Each species is calculated as one uncharged molecule in vacuum, in its lowest form found, whatever its form in a real solid, liquid or vapour. Molecules are chosen to fill series, and some have never been made.", "series": ["Loss of X from SiF3X as a radical, in the gas", "Loss of SH from Si(SH)Z3 as a radical, in the gas"], "method": {"program": "The DFT code, in Gaussian basis sets, with all electrons and scalar relativity (X2C).", "structures": "Shapes, conformers and spins were searched with the learned potential OrbMol-v2. The lowest few of each spin were then relaxed in PBE0-D3(BJ), which also gave the harmonic vibrations. That used x2c-TZVPPall on C and H, and the energies' basis on other atoms.", "energies": "Single points on those structures, each with a search for lower electronic states, in x2c-TZVPPall (quadruple zeta from K on) with added diffuse functions, and with no counterpoise correction. Open shells are unrestricted, and so is a singlet where that lowers it. Each species has the spin that is lowest in ωB97M-V, which is the main method. ωB97M(2) is a double hybrid.", "CCSD(T)": "On restricted Hartree–Fock orbitals, in x2c-TZVPPall, plus MP2's change on going to x2c-QZVPPall with added diffuse functions. Hf to Hg instead have cc-pwCVTZ-PP and cc-pwCVQZ-PP, with core potentials. The valence is correlated, with any shells just under it, and the rest is frozen. It isn't extrapolated to a complete basis.", "thermal_terms": "An ideal gas at 1 bar, of rigid rotors with PBE0-D3(BJ)'s unscaled harmonic vibrations. The entropy of modes under about 100 cm⁻¹ is damped by Grimme's formula. Only one conformer counts, so entropies and free energies of floppy molecules are rough. All the methods share these terms, and the spin–orbit shift.", "charges_and_bond_orders": "Intrinsic charges and spin populations come from the DFT code's own form of intrinsic atomic orbitals, and bond orders are Wiberg–Mayer indices in similar orbitals.", "spin_orbit_coupling": "Only degenerate radicals' first-order lowering is counted, from their PBE0 orbitals, or for a free atom from the DFT code's built-in PBE atom."}, "check_against_measurements": "This reaction counts as unchecked, as the check had too few cases like it. On 36 measured main-group bond enthalpies (nearly all to H, halogens or alkyls, and none of them to Ga or In), ωB97M-V is off by a mean of 10 kJ/mol (3.1%), and passes the marks that were set beforehand.", "check_of_the_search": "Of 139 random reactions that were searched again, with 2.5 times the effort and other random starts, 0 of 263 species and 2 of 32 saddles came out over 4 kJ/mol lower. The largest fall in a barrier was 41 kJ/mol (13%). The reaction enthalpies moved by a mean of 0.1 kJ/mol (0.04%). That leaves out 1 whose repeat hadn't ended.", "products_less_reactants": {"enthalpy_at_298_K_kJ_per_mol": {"ωB97M-V": 411.1, "PBE0-D3(BJ)": 394.6, "r²SCAN-D4": 389.3, "ωB97M(2)": 405.3, "CCSD(T)": 402.3}, "agreement": "The 5 values agree on its sign. They span 22 kJ/mol, or 5% of ωB97M-V's.", "its_parts_kJ_per_mol": {"ωB97M-V electronic energy": 421.2, "spin–orbit shift": -2.3, "PBE0-D3(BJ) zero-point energy": -11.9, "heating to 298 K": 4.1}, "PBE0-D3(BJ)_entropy_at_298_K_J_per_mol_K": 147, "ωB97M-V_Gibbs_energy_at_1_bar_kJ_per_mol": {"298 K": 367, "500 K": 337, "700 K": 308}, "D3(BJ)_dispersion's_part_of_PBE0's_value_kJ_per_mol": 5.7}, "the_broken_bond_in_PBE0-D3(BJ)": {"ligand": "SH", "distances_Å": {"Si–S": 2.09}, "bond_order": 1.02, "relaxed_force_constant_N_per_m": 289, "ligand's_intrinsic_charge_e": -0.19, "ligand's_Bader_charge_e": -0.66, "electronic_energy_to_part_the_unrelaxed_fragments_kJ_per_mol": 404, "their_relaxation_afterwards_kJ_per_mol": {"the rest": -1, "the ligand": 0}}, "ceilings_on_the_rate": {"method": "A rough ceiling, as no path was searched: the equilibrium constant, times the rate at which the two products would rejoin if every collision of hard spheres 5 Å across did so, and at most kT/h. A barrier to rejoining, a change of spin or the need to line up makes the real rate lower, perhaps by powers of ten. It's the forward rate alone, in the high-pressure limit, so a small molecule at a reactor's pressure can be far slower, and a surface far faster. The rates aren't checked against measurements, and an error of 10 kJ/mol changes one 8-fold at 300 °C. The methods share their entropies, whose error can be tenfold too, and isn't in the spread.", "200 °C": {"log10_of_the_rate_per_s": {"ωB97M-V": -27.8, "PBE0-D3(BJ)": -26.0, "r²SCAN-D4": -25.4, "ωB97M(2)": -27.1, "CCSD(T)": -26.8}, "spread_across_methods_in_powers_of_ten": 2.4, "in_ωB97M-V": {"set_by": "the products' parting", "ΔH_kJ_per_mol": 411, "log10_of_the_prefactor_of_exp(−ΔH/RT)_per_s": 17.6}}, "300 °C": {"log10_of_the_rate_per_s": {"ωB97M-V": -19.9, "PBE0-D3(BJ)": -18.4, "r²SCAN-D4": -17.9, "ωB97M(2)": -19.4, "CCSD(T)": -19.1}, "spread_across_methods_in_powers_of_ten": 2.0, "in_ωB97M-V": {"set_by": "the products' parting", "ΔH_kJ_per_mol": 410, "log10_of_the_prefactor_of_exp(−ΔH/RT)_per_s": 17.5}}, "400 °C": {"log10_of_the_rate_per_s": {"ωB97M-V": -14.4, "PBE0-D3(BJ)": -13.1, "r²SCAN-D4": -12.7, "ωB97M(2)": -13.9, "CCSD(T)": -13.7}, "spread_across_methods_in_powers_of_ten": 1.7, "in_ωB97M-V": {"set_by": "the products' parting", "ΔH_kJ_per_mol": 409, "log10_of_the_prefactor_of_exp(−ΔH/RT)_per_s": 17.4}}}, "species": [{"species": "SiF3(SH)", "name": "trifluoro(sulfanyl)silane", "formula": "HF3SSi", "spin": "singlet", "starts_relaxed": {"by the learned potential": 24, "by DFT, until clearly higher": 3}, "in_PBE0-D3(BJ)": {"bonds_to_the_centre": [{"ligand": "F", "count": 3, "distances_Å": {"Si–F": 1.573}, "bond_order": 0.68, "relaxed_force_constant_N_per_m": 584, "ligand's_intrinsic_charge_e": -0.55}, {"ligand": "SH", "count": 1, "distances_Å": {"Si–S": 2.09}, "bond_order": 1.02, "relaxed_force_constant_N_per_m": 289, "ligand's_intrinsic_charge_e": -0.19}], "angles_degrees": {"F–Si–F": [106, 109], "F–Si–S": [108, 113]}, "centre's_charge_e": {"intrinsic": 1.83, "Bader": 3.2}, "dipole_moment_D": 1.58, "highest_filled_level_eV": -8.58, "orbital_gap_eV": 7.91, "zero_point_energy_kJ_per_mol": 50.2, "entropy_at_298_K_J_per_mol_K": 331, "strongest_harmonic_infrared_bands_[cm⁻¹,km/mol]": [[338, 36], [558, 79], [867, 229], [974, 169], [997, 165]], "atoms_Å": "Si 0.000 0.000 0.000; F 1.105 -0.931 -0.622; F -1.230 -0.889 0.409; F 0.630 0.613 1.305; S -0.687 1.454 -1.335; H 0.540 1.991 -1.465"}}, {"species": "SiF3", "name": "silicon trifluoride", "formula": "F3Si", "spin": "doublet", "⟨S²⟩_in_ωB97M-V": 0.751, "starts_relaxed": {"by the learned potential": 16, "by DFT, until clearly higher": 3}, "in_PBE0-D3(BJ)": {"bonds_to_the_centre": [{"ligand": "F", "count": 3, "distances_Å": {"Si–F": 1.581}, "bond_order": 0.73, "relaxed_force_constant_N_per_m": 555, "ligand's_intrinsic_charge_e": -0.54}], "angles_degrees": {"F–Si–F": [108]}, "centre's_charge_e": {"intrinsic": 1.63, "Bader": 2.55}, "centre's_intrinsic_spin_population": 0.83, "dipole_moment_D": 1.11, "highest_filled_level_eV": -7.92, "orbital_gap_eV": 4.48, "zero_point_energy_kJ_per_mol": 22.1, "entropy_at_298_K_J_per_mol_K": 283, "strongest_harmonic_infrared_bands_[cm⁻¹,km/mol]": [[282, 20], [399, 58], [826, 75], [954, 371]], "atoms_Å": "Si 0.000 0.000 0.000; F -1.015 0.765 0.940; F -0.079 0.652 -1.438; F 1.459 0.234 0.562"}}, {"species": "SH", "name": "sulfanyl radical", "formula": "HS", "smiles": "[SH]", "spin": "doublet", "⟨S²⟩_in_ωB97M-V": 0.753}], "run_times": ["search over shapes, conformers and spins, with the learned potential OrbMol-v2, 3 runs (2 to 6 atoms): 11 to 37 s each on 4 vCPUs (AMD EPYC).", "PBE0-D3(BJ) relaxations and vibrations, in the DFT code, 3 runs (2 to 6 atoms): 5 to 97 s each on 4 vCPUs (AMD EPYC).", "single points in four functionals, with PBE0's charges and bond orders, in the DFT code, 3 runs (2 to 6 atoms): 8 to 34 s each on 4 vCPUs (AMD EPYC).", "CCSD(T) in a triple-zeta basis, and MP2 in a quadruple-zeta one, in the DFT code (6 atoms): 22 s on 8 vCPUs (AMD EPYC).", "CCSD(T) in a triple-zeta basis, and MP2 in a quadruple-zeta one, in the DFT code, 2 runs (2 to 4 atoms): 4 to 16 s each on 4 vCPUs (AMD EPYC).", "PBE0-D3(BJ) single points of the two unrelaxed fragments, in the DFT code (4 atoms): 4 s on 4 vCPUs (AMD EPYC)."]}